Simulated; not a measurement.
{"formula": "Er3NiGaS7", "space_group": "P6_3", "property": "band gap and magnetic moments under pressure", "method": {"name": "r²SCAN, from cells of slightly less and more volume with the shape and atoms relaxed, at 0 K", "program": "our DFT code", "known_error": "In our tests of r²SCAN on nine mostly stiff crystals without moments, the gap's dE/d ln V was on average 1.0 eV from the measured one and its dE/dP 7 meV per GPa, though a soft crystal's error per GPa can be many times that, and those tests say nothing of a magnet's slopes; none of those tests used our PAW files with 4f in the core."}, "notes": ["With 4f held in the core, the band edges are those of the other electrons, and the real crystal may have a 4f level between them.", "The remaining notes are on the crystal's structure and ground state.", "Er is calculated as trivalent, with its 4f electrons held in the core, so their moment and levels are left out. Its PAW file is pslibrary's, regenerated with an added f projector that was set by agreement with VASP.", "r²SCAN can choose the wrong magnetic order, or give one to a crystal that really has none."], "caution": "The crystal's structure or ground state is in some doubt; see the notes after the results.", "values": {"gap_slope_with_pressure_meV_per_GPa": -26.5, "gap_slope_with_log_volume_eV": 1.85, "least_direct_gap_slope_with_log_volume_eV": 1.44, "log_moment_slope_with_log_volume": 0.11, "hydrostatic_bulk_modulus_GPa": 69.7}, "structure": {"cell": {"a": 9.484, "c": 6.123}, "sites": [["Er", "6c", 0.1559, 0.3766, 0], ["Ni", "2a", 0, 0, 0.3358], ["Ga", "2b", "1/3", "2/3", 0.4273], ["S", "2b", "1/3", "2/3", 0.7933], ["S", "6c", 0.087, 0.567, 0.2671], ["S", "6c", 0.1027, 0.2336, 0.5962]], "relaxed_in": "r²SCAN", "starting_structure": "a calculated one from the Materials Project"}, "ground_state": {"method": "r²SCAN", "program": "our DFT code", "energy_above_hull_meV_per_atom": 14, "band_gap_eV": 1.59, "magnetic_order_without_4f_moments": "antiferromagnetic"}, "notes_on_the_results": {"notes": ["With 2% less and more volume (steps of 0.02 in ln V), and the shape and atoms relaxed, in the same magnetic order, the pressure changes by +1.46 and −1.33 GPa, which is a bulk modulus of 69.7 GPa. Each 1% of volume changes a by 0.36% and c by 0.28%.", "The r²SCAN gap changes by −37 meV when squeezed and by +37 meV when stretched, so dE/d ln V is 1.85 eV and dE/dP is −26.5 meV per GPa.", "The least direct gap changes by −29 meV when squeezed and by +28 meV when stretched, so its dE/d ln V is 1.44 eV and its dE/dP is −20.6 meV per GPa.", "The integral of the spin density's size, which is 0.16 μB per atom, changes by −0.23% when squeezed and by +0.23% when stretched, so d ln m/d ln V is 0.11.", "The remaining notes are on the crystal's structure and ground state.", "Without a U, the gap in r²SCAN of a compound with moments on an open d shell can be several times too narrow."]}, "run_times": {"this_property": ["Our DFT code, r²SCAN relaxation in a fixed cell, 5 runs (24 atoms, 96 k-points, spin-polarised): from 43 s (2 steps) to 87 s (5 steps) on 16 vCPUs (AMD EPYC), summing to 5.3 min.", "Our DFT code, r²SCAN single point with band energies, 3 runs (24 atoms, 96 k-points, spin-polarised): from 43 s to 51 s (both of those: bands at 44 k-points) on 16 vCPUs (AMD EPYC), summing to 2.3 min.", "Together these used 2.0 vCPU-hours."]}}